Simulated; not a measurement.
{"formula": "In2PuCl6", "space_group": "P2_1/c", "property": "magnetic ground state among collinear orders", "method": {"name": "r²SCAN+U (U = 1 eV on Pu)", "program": "dft", "known_error": "Our tests don't give its error for the magnetic order of a compound of Np or Pu, and it can choose the wrong order, or give one to a crystal that really has none."}, "notes": ["The moments are spins alone, and a site's is that within a sphere whose radius is about 0.4 of its atom's shortest bond.", "The values with spin–orbit coupling rest on a further run, with no atom moved and the spins started along c. All the others leave it out. A small change in an actinide's spin doesn't show that the coupling matters little.", "The moments on plutonium are the spins alone, without the orbital moment, which opposes the spin and is usually as large or larger. The real moments on plutonium, and their order, may be quite different, or they may vanish."], "caution": "Some of these results are doubtful; see the notes after them.", "structure": {"cell": {"a": 7.117, "b": 8.475, "c": 11.72, "beta": 122.78}, "sites": [["In", "4e", 0.2896, 0.0937, 0.7549], ["Pu", "2a", 0, 0, 0], ["Cl", "4e", 0.1472, 0.0477, 0.2545], ["Cl", "4e", 0.2436, 0.7455, 0.072], ["Cl", "4e", 0.3498, 0.1532, 0.0369]], "relaxed_in": "r²SCAN+U (U = 1 eV on Pu)", "starting_structure": "a guess, made by putting other elements into a known structure and scaling its cell"}, "values": {"magnetic_order": "ferromagnetic", "kind_of_order_is_decided_in_this_method": false, "net_moment_μB_per_formula_unit": 4.0, "magnetisation_T": 0.16, "site_moments_μB": {"Pu": 3.9}, "with_spin_orbit": {"sizes_of_spin_moments_μB": {"Pu": 3.7}, "net_spin_moment_μB_per_formula_unit": 3.86}, "without_it_on_the_same_k_points": {"sizes_of_spin_moments_μB": {"Pu": 3.9}, "net_spin_moment_μB_per_formula_unit": 4.0}, "list_of_orders": [{"order": "spins opposed in all of the Pu–Pu pairs at 7.12 Å and half at 7.23 Å", "energy_meV_per_magnetic_atom": -0.2}, {"order": "spins opposed in all of the Pu–Pu pairs at 7.12 Å and none at 7.23 Å", "energy_meV_per_magnetic_atom": -0.2}, {"order": "spins opposed in none of the Pu–Pu pairs at 7.12 Å and half at 7.23 Å", "energy_meV_per_magnetic_atom": -0.2}, {"order": "spins opposed in all of the Pu–Pu pairs at 7.12 Å and all at 7.23 Å", "energy_meV_per_magnetic_atom": -0.1}, {"order": "parallel spins", "energy_meV_per_magnetic_atom": 0}]}, "ground_state": {"method": "r²SCAN+U", "program": "dft", "energy_above_hull_meV_per_atom": 147}, "notes_on_the_results": {"notes": ["By their coarse meshes of k-points, the list's energies can be several meV off.", "The crystal's relaxation moved far from the starting structure.", "The magnetic order is undecided, since the lowest states are too close to rank with confidence. One of them has opposed spins and no net moment, and the values are for another. The spins lie 7.1 Å or more apart and hardly couple, so they would be paramagnetic at all but the lowest temperatures.", "This is the lowest state found from 11 collinear starts. The list's distances and energies, per Pu, are from rougher runs with fewer k-points, on the structure relaxed from parallel spins. The differences below zero are too small for those runs to tell, and the lowest had no final run. The list leaves out further states, from +0.1 up.", "The electrons with a U may settle in several states, and this is the lowest that a search found in this cell."]}}